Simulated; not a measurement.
{"formula": "Sc3RuSi3", "space_group": "Pnma", "property": "pair of antisites", "of": {"defect": "Ru and Si on each other's sites", "charge": 0}, "method": {"name": "r²SCAN supercell, relaxed in a fixed cell", "program": "dft", "known_error": "It wasn't checked against measurement; in our tests larger cells changed it by up to 0.52 eV, and may change it by more where the two atoms aren't neighbours or leave their sites."}, "notes": ["Two nearby atoms of unlike elements, from among Ru, Sc and Si, were exchanged in a supercell of 84 atoms that repeats every 10.3 Å, and all atoms were relaxed in the fixed cell.", "An element's sites are numbered in the order in which the structure lists them."], "values": {"energy_to_exchange_two_nearby_atoms_eV": 1.83}, "structure": {"cell": {"a": 11.701, "b": 3.988, "c": 10.267}, "sites": [["Sc", "4c", 0.0195, 0.25, 0.1226], ["Sc", "4c", 0.1049, 0.25, 0.4212], ["Sc", "4c", 0.2982, 0.25, 0.1605], ["Ru", "4c", 0.1778, 0.25, 0.89], ["Si", "4c", 0.0449, 0.25, 0.6949], ["Si", "4c", 0.3225, 0.25, 0.514], ["Si", "4c", 0.3424, 0.25, 0.7516]], "relaxed_in": "r²SCAN", "starting_structure": "a calculated one from the Materials Project"}, "ground_state": {"method": "r²SCAN", "program": "dft", "energy_above_hull_meV_per_atom": 0, "magnetic_order": "none"}, "notes_on_the_results": {"notes": ["The cheapest pair is Ru–Si3 (2.39 Å), whose exchange takes 1.83 eV.", "The mean distance to the atoms that were nearest to each site goes from 2.42 to 2.51 Å with Si on Ru's site (3 Si and 1 Ru, which end at 2.40 to 2.78 Å) and from 2.43 to 2.43 Å with Ru on Si3's site (3 Si).", "A learned potential (PET-OMat) gave DFT its first guesses, and found no other low minimum by pushing the atoms around this pair, leaving aside any in which it goes back. Also relaxed: Ru–Si1 (2.54 Å), 0.45 eV higher; Ru–Si2 (2.37 Å), 0.80 eV higher; Ru–Sc1 (3.02 Å), 1.31 eV higher. That comparison is only on the relaxation's coarser k-points. Further pairs were relaxed only with that potential, which puts Ru–Sc1 (3.05 Å), Ru–Sc2 (3.25 Å), Ru–Sc3 (3.11 Å) and 12 more higher, though it can misrank them."]}, "run_times": {"this_property": ["The learned potential PET-OMat, relaxations of a supercell with an antisite pair (84 atoms, 19 defect positions): 36 s on 16 vCPUs (Intel Xeon).", "r²SCAN relaxation in a fixed cell, 5 runs (84 atoms, 3×3×3 k-mesh): from 99 s (6 steps) to 3.1 min (4 steps) on 16 vCPUs (Intel Xeon), summing to 13 min.", "r²SCAN single point, 9 runs (84 atoms): from 3.6 min to 6.7 min (both of those: 3×3×3 k-mesh, spin-polarised) on 16 vCPUs (Intel Xeon), summing to 51 min.", "r²SCAN single point, 2 runs (28 atoms): 31 s (81 k-points) and 6.2 min (288 k-points) on 4 vCPUs.", "Together these used 18 vCPU-hours.", "Its runs, timed or not, include those on the perfect crystal."]}}